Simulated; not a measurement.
{"fragment": "Mo(PF)F", "formula": "MoPF2", "face": "Mo(110)", "about": "Part of a network of reactions for the thermal atomic layer deposition of Mo on itself. The slab was cut from the crystal at rev-vdW-DF2's lattice (a = 3.149 Å), and is 6.7 Å thick, with its lowest 50% of atoms held. In rev-vdW-DF2's tests of this slab with Cl, CO and an adatom, a finer k-mesh than the energies' moved an energy of adsorption by up to 0.03 eV (1.5%), a wider cell (where the site was the same) by 0.02 eV (0.8%), and more held layers by 0.02 eV (0.9%), where the percentages are of those energies' mean size. ", "method": "Plane-wave PAW DFT. rev-vdW-DF2 made the structures and vibrations, from starts that learned potentials proposed, and r²SCAN+rVV10, optB88-vdW and RPBE are single points on those structures. optB88-vdW is close kin to rev-vdW-DF2, so their agreement shows little, and RPBE has no dispersion, so it binds large fragments too weakly. A star marks what is adsorbed. Each fragment is alone in its cell on a clean face, where a film that grows is crowded and rough. Energies are electronic, with no zero-point energy unless they say so. The slab is Mo64, with its lowest 32 atoms held, in a cell of 1.12 nm² by 22.5 Å, with a dipole correction. Its k-mesh is 2×2 shifted for structures and 3×3 for energies, which are extrapolated from a Gaussian smearing of 0.2 eV. Each energy had a search for lower electronic states. rev-vdW-DF2's also tested for a magnet, and the other methods have spin only where it found one. Free molecules and solids were relaxed in rev-vdW-DF2 too, in cells and meshes of their own, and each method has one cutoff for them and the slab. Atoms count as bonded within 1.22 times the sum of their covalent radii plus 0.1 Å, and hollows of different stacking aren't told apart. Wavenumbers are with the slab held still, so by the reduced mass the stretch of a bond to one of its atoms is too low, by up to about half where that atom is much the lighter.", "search": "The learned potential PET-MAD relaxed 112 starts, which were made by docking it at random sites. It then tried 64 changes to the lowest. Another learned potential relaxed 144 more starts. DFT relaxed 5 of the proposed structures.", "known_errors": ["Against 9 binding energies of H, O and small molecules on Ru, Rh and Ir, derived from measurements, the mean absolute error was 0.33 eV (29% of the mean size) in rev-vdW-DF2, 0.49 (43%) in r²SCAN+rVV10, 0.33 (29%) in optB88-vdW and 0.29 (25%) in RPBE. In rev-vdW-DF2, all of them were too strong. RPBE's error is mostly that of NH₃ and two alkanes, which it binds too weakly or not at all. In rev-vdW-DF2, 7 differences between them of over 0.2 eV (0.61 on average) were 25% off, and 100% had the right sign. So rev-vdW-DF2 missed our pass mark (0.2 eV and 25%, with differences under 50% off and 85% right in sign). Trends between faces are barely tested. No measured case had a halogen, a precursor or a large ligand, or was on Mo or a compound.", "In all 26 whole reactions that were checked against tabulated enthalpies (of metal halides, carbonyls and RuO₄), all four methods put the way from the gaseous precursor to the film too far uphill, by a mean 1.6 to 1.9 eV a molecule (47% to 57% of the mean size). Their spread doesn't show this error, and how it's shared among the steps is unknown.", "A random 75 early fragments were searched again, about three times as hard and from another seed. In rev-vdW-DF2 that found a state over 0.1 eV lower (3% of a mean formation energy) in 6 of them, by at most 0.8 eV. The larger ones among them had had about 50 to 65 starts on PET-MAD, where later ones have 112."], "first_starts_that_became_something_else_on_PET-MAD": {"MoPF* + F*": 64, "Mo(PF)* + F*": 2, "MoP* + 2 F*": 2, "MoF* + PF*": 1, "others": 1}, "formation_energy_eV": {"reaction": "Mo(solid) + 2 HF(g) + PH3(g) → Mo(PF)F* + 2.5 H2(g)", "rev-vdW-DF2": -3.16, "r²SCAN+rVV10": -3.42, "optB88-vdW": -3.28, "RPBE": -2.43, "range": "0.99 eV, 32% of their mean size (0.26 eV without RPBE)", "signs": "agree"}, "in_rev-vdW-DF2": {"bonded": "Mo to 4 Mo; F to 1 Mo; P to 4 Mo", "bonds_to_the_slab_Å": {"Mo1–Mo(s)": [2.4, 2.5, 2.84, 3.03], "F2–Mo(s)": [2.24], "P4–Mo(s)": [2.42, 2.43, 2.67, 3.05]}, "own_bonds_Å": {"Mo1–F2": 2.03, "Mo1–P4": 2.48, "F3–P4": 1.64}, "bader_charge_e": -0.98, "bader_charges_e": {"Mo1": 0.49, "F2": -0.7, "F3": -0.8, "P4": 0.03}, "work_function_eV": {"clean": 4.84, "with_it": 4.98}, "d_band_centre_of_the_bonded_atoms_when_clean_eV": -0.21, "largest_move_of_a_slab_atom_Å": 0.18, "wavenumbers_cm-1": "58 98 110 139 158 188 208 228 259 298 461 693", "poses_and_their_eV_above_it_on_the_structures_mesh": [["Mo to 4 Mo; F to 1 Mo; P to 4 Mo", 0.0], ["Mo to 4 Mo; P to 4 Mo", 0.0], ["Mo to 4 Mo; F to 2 Mo; P to 4 Mo", 0.34], ["Mo to 4 Mo; F to 1 Mo; P to 3 Mo", 0.43]], "structure_Å": "Mo1 0.00 0.00 1.90; F2 -1.73 0.94 2.37; F3 3.11 -0.20 3.33; P4 2.48 -0.02 1.83; Mo(s) -1.90 1.19 0.15; Mo(s) -0.87 -1.44 0.05; Mo(s) 0.92 1.21 0.05; Mo(s) 1.83 -1.53 0.03; Mo(s) 3.65 1.15 0.06; Mo(s) 4.53 -1.44 0.07"}, "run_times": ["a search for a fragment's poses with the learned potential PET-MAD (68 atoms): 427 s on 16 vCPUs (AMD EPYC).", "relaxations with a learned potential, and not DFT (68 atoms): 20 s on one shared H100.", "rev-vdW-DF2 relaxation of a slab, 6 runs (64 to 68 atoms): 29 to 172 s each on 16 vCPUs (AMD EPYC).", "rev-vdW-DF2 single point on a slab, with a search for lower electronic states, 4 runs (64 to 68 atoms): 19 to 409 s each on 16 vCPUs (AMD EPYC).", "r²SCAN+rVV10 single point on a slab, with a search for lower electronic states, 2 runs (64 to 68 atoms): 123 to 212 s each on 16 vCPUs (AMD EPYC).", "optB88-vdW single point on a slab, with a search for lower electronic states, 2 runs (64 to 68 atoms): 37 to 84 s each on 16 vCPUs (AMD EPYC).", "RPBE single point on a slab, with a search for lower electronic states, 2 runs (64 to 68 atoms): 32 to 76 s each on 16 vCPUs (AMD EPYC).", "rev-vdW-DF2 force constants of an adsorbate by finite differences in the DFT code (68 atoms): 479 s on 16 vCPUs (AMD EPYC)."]}